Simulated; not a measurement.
{"formula": "BaPd6In6", "space_group": "Immm", "property": "optical response and colour of a metal", "method": {"name": "r²SCAN", "program": "dft", "known_error": "In our tests on 21 metals, its reflectance near 633 nm missed the measured one by 4 percentage points in the median, but by 19 to 28 in copper, TiN and AuAl₂, and in an earlier test by 38 in VN."}, "notes": ["The spectrum is that of independent particles, without local fields or spin–orbit coupling. The free electrons' damping isn't calculated, but taken as 0.1 eV. The transitions between bands are smeared by 0.1 eV, and their lifetimes, which would smooth peaks and dips, are left out.", "A reflectance is a flat surface's at normal incidence, and the colour is that of its mirror reflection in daylight. They and ε are means over polarisations. The film is free-standing and has that mean ε, and the sunlight is AM1.5G. The sphere is far smaller than the wavelength, and a value for a range is a mean over photon energy.", "The lowest plasmon is taken as the first energy at which ε₁ rises through zero with an ε₂ under 2, or under 5 if that zero is sharp. The strongest peak of energy loss can lie far higher. Over 8 eV ε₁ often grazes zero, so the plasmon can be many eV wide, and another zero could have counted. Its energy hasn't been tested against measurement."], "values": {"unscreened_plasma_energy_of_free_electrons_eV": 3.85, "least_unscreened_plasma_energy_over_polarisations_eV": 2.76, "polarisation_of_plasmon_and_onset": "along b", "lowest_plasmon_eV": 11.67, "interband_onset_eV": null, "reflectance_percent": {"450 nm": 56, "550 nm": 62, "633 nm": 60, "650 nm": 60}, "permittivity_at_633_nm": {"ε1": -4.3, "ε2": 16}, "interband_ε2": {"0.5 eV": 124, "0.75 eV": 52, "1 eV": 34, "1.25 eV": 24, "1.5 eV": 19, "2 eV": 16, "3 eV": 9.3, "5 eV": 5.7}, "plasmonic_quality_−ε1/ε2_at_633_nm": 0.27, "colour_CIELAB": {"L*": 82, "a*": -2, "b*": 4, "C*": 5}, "sunlight_absorbed_by_an_opaque_piece_percent": 34, "daylight_through_a_10_nm_film_percent": 27, "width_of_hyperbolic_range_eV": 0.0, "absorption_of_a_small_sphere_in_water_um2_per_um3": {"400 to 700 nm": 20, "700 to 1350 nm": 4.7}, "mean_interband_ε2_from_800_to_2500_nm": 42}, "structure": {"cell": {"a": 5.656, "b": 9.27, "c": 9.842}, "sites": [["Ba", "2a", 0, 0, 0], ["Pd", "4h", 0, 0.2592, 0.5], ["Pd", "8k", 0.25, 0.25, 0.25], ["In", "4g", 0, 0.3438, 0], ["In", "4i", 0, 0, 0.3463], ["In", "4j", 0.5, 0, 0.1869]], "relaxed_in": "r²SCAN", "starting_structure": "a calculated one from the Alexandria database"}, "ground_state": {"method": "r²SCAN", "program": "dft", "energy_above_hull_meV_per_atom": 74, "magnetic_order": "none"}, "notes_on_the_results": {"notes": ["The free electrons' plasma energy is 3.85 eV (3.1 along a, 5.2 along b and 2.8 along c). The plasmon is given for light polarised along b, where the crystal conducts best. With the transitions between bands, the lowest plasmon lies at 11.67 eV, where that polarisation's ε₁ rises through zero and ε₂, with the free electrons' part, is 1.2.", "For light polarised along b, the ε₂ of the transitions between bands is already over 1 at 0.3 eV, the lowest energy that is looked at, so no onset is given. A clear window, in which it stays under 1 just above the plasmon, is looked for only where the plasmon lies under 5 eV.", "At 633 nm, by axis, ε is 0.74 + 18i along a, −16 + 10i along b and 2.0 + 19i along c. Depending on the polarisation, it reflects 52% along a, 78% along b and 51% along c, a contrast of 26 points by the unrounded values.", "The absorption of a small sphere of it in water has no strong, clear peak between 0.5 and 5 eV, but rises to 81 μm² per μm³ by 5 eV. The sphere's plasmon needs ε₁ near −3.5 and a small ε₂.", "From 1.81 eV to 2.10 eV, ε₁ is negative for one polarisation and positive for another. But to count as hyperbolic it has to be larger in size than ε₂ in both, and no such range is 0.05 eV wide. Within that stretch it comes nearest at 1.92 eV, where ε is 0.32 + 18i along a, −17 + 11i along b and 2.1 + 18i along c."]}, "run_times": {"this_property": ["r²SCAN single point with independent-particle optics (13 atoms, 256 k-points, 128-point k-mesh for the optics, 209 bands, k·p interpolation between the k-points): 4.6 min on 4 vCPUs (Intel Xeon)."]}}